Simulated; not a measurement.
{"formula": "GeSe", "space_group": "Pnma", "property": "the electronic and static permittivities, Born charges and optical vibrations at Γ", "method": {"name": "the dielectric response, starting from the crystal as relaxed in BLYP", "program": "our DFT code", "run_in": "BLYP", "as_run": ["Our DFT code calculated the response to a field and the vibrations at Γ by perturbation theory in BLYP, for the relaxed crystal."], "by_quantity": ["birefringence: BLYP, of the electrons alone, at long wavelengths; in size", "refractive index: BLYP, of the electrons alone, at long wavelengths"], "in_general": "Perturbation theory gives the electronic permittivity and, except in most magnets, the Born charges. Where it can't take the ground state's functional, another stands in. Harmonic vibrations give the ions' part. Against measurements, r²SCAN's electronic permittivity was typically 5% off (HSE06's 2%), at worst 31% high or 66% low, and the top frequency 3%. Across 120 crystals, r²SCAN's static permittivity was typically 4% off below 20, and 21% above. Our DFT code gives the electrons' response and force constants. A repeat uses VASP. Our own scripts take slopes where runs give only forces or Berry phases, impose symmetry and sum rules, find the modes, and apply Gonze and Lee's formulas."}, "notes": ["Our DFT code calculated the response to a field and the vibrations at Γ by perturbation theory in BLYP, for the relaxed crystal."], "caution": "Some of these results are doubtful; see the notes after them.", "values": {"electronic_permittivity": 4.32, "static_permittivity": 6.2, "refractive_index": 2.078, "birefringence": 1.045, "lowest_optical_vibration_at_Γ_in_cm⁻¹": 0, "highest_vibration_at_Γ_without_the_longitudinal_shift_in_cm⁻¹": 227, "highest_vibration_at_Γ_with_the_longitudinal_shift_in_cm⁻¹": 227}, "structure": {"cell": {"a": 21.901, "b": 3.899, "c": 5.089}, "sites": [["Ge", "4c", 0.1894, 0.25, 0.2182], ["Se", "4c", 0.3033, 0.25, 1.0628]], "relaxed_in": "BLYP", "starting_structure": "a measured one from the Crystallography Open Database"}, "notes_on_the_results": {"notes": ["Electronic permittivity ε∞, with the ions held: 1.84 along a, 5.76 along b and 5.36 along c, with a mean of 4.32. Well below the gap and above the vibrations, the mean gives a refractive index of 2.078, and the birefringence is 1.045. Light that passes straight through the layers has indices of 2.315 and 2.400, which differ by 0.085.", "Born charges in e, as means over directions: Ge +1.60 (principal values +0.17, +2.11 and +2.50), Se −1.60 (principal values −2.50, −2.16 and −0.12).", "Static permittivity, with the ions free and the cell held: 1.88 along a, 9.21 along b and 7.56 along c, with a mean of 6.22. For a field straight across the layers it is 1.88. Of the 1.90 that the ions add to the mean, 1.15 comes from the vibration at 147 cm⁻¹ (kinetic energy 52% Ge and 48% Se), 0.35 from that at 155 cm⁻¹ (56% Ge and 44% Se) and 0.32 from that at 188 cm⁻¹ (55% Ge and 45% Se). The polar vibrations' mean frequency, weighted by what each adds and taken over inverse squares, is 154 cm⁻¹. That leaves out those under 147 cm⁻¹, which together add only 0.07.", "Optical vibrations at Γ, without the longitudinal shift, run from 0 to 227 cm⁻¹, and number 21. The lowest one's kinetic energy is 52% Se and 48% Ge, and the highest one's 52% Ge and 48% Se. With the field that a long polar wave brings, the highest frequency in any direction is 227 cm⁻¹.", "The lowest frequency is too near zero to tell whether the crystal would distort, since for such a vibration a real one under 20 cm⁻¹ can't be told from an imaginary one."], "on_the_method": {"caveats": ["The lowest frequency is too near zero to tell whether the crystal would distort, since for such a vibration a real one under 20 cm⁻¹ can't be told from an imaginary one.", "Its layers, chains or molecules are all but unbound in this functional, so its volume probably depends on where the relaxation stopped."]}}, "run_times": {"this_calculation": ["Our DFT code, BLYP DFPT Γ-point phonons, permittivity and Born charges with their ground state (8 atoms, 36 k-points, 144-point k-mesh for the field's response in a reduced basis, cell with vacuum): 88 s on 16 vCPUs (AMD EPYC)."]}}